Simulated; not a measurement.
{"stack_from_the_bottom_up": "Si-terminated NiSi2(111) | about 7.5 N atoms per nm² | Si-terminated NiSi2(111)", "subject": "The electrical resistance and the adhesion of a join that holds foreign atoms, such as an etch, a precursor or the air leaves, as at the floor of a via in a chip's wiring.", "series": ["Conductors on both sides of about 7.5 N atoms per nm² (what changes is the conductor)", "About 7.5 foreign atoms per nm² between two crystals of Si-terminated NiSi2(111) (what changes is their element)"], "method": {"structure": "Plane-wave PAW r²SCAN in our DFT code, at 0 K, with a smooth cutoff centred on 510 eV and no spin–orbit coupling. The slab has 128 atoms and 63 Å², with vacuum beyond it and a dipole correction. Its crystals share one plane lattice, at which each bulk was relaxed along the normal. Each lead's outer planes keep that bulk's spacing, and the upper ones move as one block. The rest was relaxed with 14 k-points in the plane and 0.2 eV of Gaussian smearing, without spin.", "search": "The learned potentials PET-MAD-XS and PET-MAD proposed forms, in 2,655 relaxations and short anneals. Those varied each crystal's translation and twin, the foreign atoms' places, those of a compound's unlike atoms, and the number of each lead's atoms at its face (by whole formula units), which come from or go to its bulk. The first, independent searches ended 0.02, 0.22, 0.36 and 0.39 J/m² over PET-MAD's lowest, and others went on from their forms, so a lower one may well exist. r²SCAN relaxed 14 forms, and the lowest that kept both leads' crystals whole is given, whose start PET-MAD had put 0.07 J/m² over its own. The faces, their orientation and the repeat were chosen, and the foreign atoms were kept at the join and from forming a gas's molecules, so their loss wasn't tried.", "resistance": "Landauer transmission at zero bias between two semi-infinite perfect crystals, from plane-wave PAW DFT in our DFT code, in r²SCAN, PBEsol and LAK (the meta-GGA of Lebeda, Aschebrock and Kümmel), all on one structure. The junction's potential comes from a slab of 218 atoms, with about 15 Å or more of each crystal, k-points that span 38 Å or more, a Gaussian smearing of 0.1 eV and no search for lower electronic states. Each crystal's potential comes from a bulk run of its own. The plane waves fade out smoothly around 510 eV in r²SCAN, 480 eV in PBEsol and 570 eV in LAK. The conductance per area, G, is averaged over the electrons' energies at 300 K, with the atoms at rest, and is summed over 955 inequivalent k-points in r²SCAN, which the program refined. With G₁ and G₂ the perfect crystals' ballistic conductances, the specific resistance is 1/G − (1/G₁ + 1/G₂)/2, a formula that takes the arriving electrons' directions to be randomised. 1 fΩ m² is 10⁻¹⁵ Ω m².", "adhesion": "The work of separation is the least that was found for a cut at the join, with the foreign atoms free to take any place on either face, so a fast crack may need more. The leads' atoms only relax after each such move, though that can rebuild a face. None comes from or goes to the bulk on parting, so the faces keep any vacancies of the join. The potentials relaxed 873 partings, and r²SCAN their best 6. Those came from two independent searches, whose works agreed within 0.01 J/m². They tried other places for the foreign atoms only in cuts that ran among them or within about a plane of the nearest, though then from any depth, and only relaxed the other cuts. Each half keeps the stack's plane lattice, and was shaken and relaxed by r²SCAN, with no other search for reconstructions. The energies are single points with 28 k-points and 0.15 eV of smearing, extrapolated to none, each with a search for lower electronic states, which tries other magnetic orders in r²SCAN only. PBEsol and RPBE use r²SCAN's structures, scaled evenly to their own mean volume of the two leads."}, "checks_and_errors": {"resistance": "This method missed its lab check. On sharp joins of 27 pairs of elemental metals, the main method differed from the resistances measured in cold, mostly sputtered multilayers by a factor of 1.8 on average, with 16 too high, and several off by over threefold. A magnet counted by a quarter of the sum of its two spins' resistances. Without the 4 pairs that mix most in those samples the mean factor was 1.6. Where two pairs' measurements differ by over 75%, it ordered them rightly 83% of the time. Through a layer of h-BN it was many orders of magnitude under the one measurement, whose transferred sheet may not have been in clean contact. We found no usable measurement for a conducting liner, a residue or a compound's join. As a second code, SIESTA with TBtrans repeated 88 of our smaller junctions in PBEsol, on the same structures and by the same formula. Of those, 53 had a liner or residue, and 81 were drawn at random. It gave no result on 2 more. It hadn't finished 2 more. Our DFT code's whole resistance differed from SIESTA's by a median 1.9%, and by at most 17%.", "adhesion": "Works of adhesion missed our lab check, on 12 similar pairs, nearly all with Cu. Clean cells at 0 K differed from the measurements, most of which were made hot, by 99% of their size on average (10 too high).", "our_tests_of_these_stacks": "In 12 stacks, longer leads with refined k-points moved the resistance by under 4%, but by 9% through graphene. In eight, denser k-points moved the work by under 1%. The structure is far less sure. Nearly tied forms have differed twofold in resistance. In ten such joins a repeat of 1.6 to 2 times the area, with nearly the same amount, changed the resistance by a median 11% and by up to 33%. It changed the work by a median 11% and by up to 43%, except that the weakest join's doubled. Those changes include any misses of the searches. In 12 drawn at random, a search of twice the effort from another seed ended over 0.01 J/m² lower twice and higher twice, by up to 0.09 J/m² (about 4% of a typical work). ", "limits": "A join with foreign atoms is in the lowest form that was found with the conductors' faces free to rearrange, and not as a process would leave it. Leads of one conductor are aligned or twinned, so their clean join has no ordinary grain boundary and little or no resistance, whereas two conductors' has its own. The repeat is too small for wide islands. Semilocal functionals can make an oxide or a halide conduct too well."}, "layers_in_r²SCAN": {"lower NiSi2": {"crystal": "fluorite", "surface_cells": 5, "principal_strains_in_the_plane_percent": [0.0, 0.0], "strain_along_the_normal_percent": 0.0}, "N": {"atoms": {"N": 5}, "atoms_per_nm2": 8.0, "range_of_their_heights_A": 0.12}, "upper NiSi2": {"crystal": "fluorite", "surface_cells": 5, "principal_strains_in_the_plane_percent": [0.0, 0.0], "strain_along_the_normal_percent": 0.0, "least_angle_between_its_closest_rows_and_those_of_the_crystal_below_deg": 0, "orientation": "the lower lead's, turned by 180° about the normal"}, "the_conductor's_atoms_at_the_join_beyond_two_perfect_faces": 3}, "resistance": {"by_method": {"r²SCAN": {"specific_resistance_fOhm_m2": 6.71, "conductance_per_fOhm_m2": 0.1182, "perfect_crystal's_ballistic_conductance_per_fOhm_m2": 0.571, "percent_of_channels_reflected": 79.3, "program's_estimate_of_the_k_sum's_error_in_the_conductance_percent": 0.8}, "PBEsol": {"specific_resistance_fOhm_m2": 6.01, "conductance_per_fOhm_m2": 0.1307, "perfect_crystal's_ballistic_conductance_per_fOhm_m2": 0.611, "percent_of_channels_reflected": 78.6, "change_in_the_resistance_on_every_other_k_point_percent": 0.6}, "LAK": {"specific_resistance_fOhm_m2": 7.49, "conductance_per_fOhm_m2": 0.1075, "perfect_crystal's_ballistic_conductance_per_fOhm_m2": 0.551, "percent_of_channels_reflected": 80.5, "program's_estimate_of_the_k_sum's_error_in_the_conductance_percent": 0.8}}, "range_across_methods_as_percent_of_their_mean": 22.0, "what_it_adds_to_a_via_of_10_by_10_nm_in_r²SCAN_ohm": 67.1}, "adhesion": {"the weakest cut": {"work_of_separation_J_m2": {"r²SCAN": 2.03, "PBEsol": 2.07, "RPBE": 1.47}, "N_atoms_on_each_half": {"lower": 5, "upper": 0}, "outer_layers_of_each_relaxed_half_ending_at_its_face": {"lower": "5 Si / 5 Ni / 5 Si / 5 N + 3 Si", "upper": "5 Si / 5 Si / 5 Ni / 4 Si + 1 Ni"}, "work_functions_of_the_parted_faces_in_r²SCAN_eV": {"lower half": 5.42, "upper half": 4.8}}}, "other_low_forms": [{"r²SCAN_energy_over_the_given_form_J_m2": 0.011, "r²SCAN_specific_resistance_fOhm_m2": 8.81}, {"r²SCAN_energy_over_the_given_form_J_m2": 0.082, "r²SCAN_specific_resistance_fOhm_m2": 11.9}], "with_copper_for_comparison": {"Cu(111) | about 7.5 N atoms per nm² | Cu(111)": {"specific_resistance_fOhm_m2": {"r²SCAN": 1.45, "PBEsol": 1.42, "LAK": 1.49}, "work_of_separation_J_m2": {"r²SCAN": 2.31, "PBEsol": 2.48, "RPBE": 1.54}, "notes": ["On parting, 9 Cu of the leads moved by over 1 Å (up to 2.1), and the work includes whatever that rebuilding gains."]}}, "bonds_and_charges_in_r²SCAN": {"N": {"its_atoms": {"N": {"atoms": 5, "mean_bader_charge_e": -2.37}}, "their_neighbours": {"N-N": {"shortest_A": 2.89}, "N-Si": {"shortest_A": 1.71, "within_2.18_A": {"for_each_atom": 3.0, "mean_A": 1.75}}, "N-Ni": {"shortest_A": 2.74}}, "the_leads'_atoms_that_it_touches_beyond_that_range": {"Si": {"atoms": 12, "mean_bader_charge_e": 1.33}}}, "the leads' deeper relaxed planes": {"lower NiSi2": {"Si": {"atoms": 15, "mean_bader_charge_e": 0.54}, "Ni": {"atoms": 5, "mean_bader_charge_e": -1.01}}, "upper NiSi2": {"Si": {"atoms": 15, "mean_bader_charge_e": 0.54}, "Ni": {"atoms": 5, "mean_bader_charge_e": -1.01}}}, "net_bader_charge_e_per_nm2": {"N": -18.9}}, "notes": ["From the bottom up, the repeat's layers of atoms around the N are 5 Si / 5 Ni / 5 Si / 5 N + 2 Si / 5 Si + 1 Ni / 5 Ni + 5 Si (over 1.0 Å), with 0.7, 0.9, 1.6, 1.7 and 1.3 Å between their mean heights. The plane there that the fewest bonds between the leads' atoms cross has 10% as many as in the lower crystal, counting a bond as fading from 2.4 to 2.68 Å.", "On parting, 1 Si of the leads moved by over 1 Å (up to 2.8), and the work includes whatever that rebuilding gains."], "structure": {"about": "The relaxed slab. Its first 30 atoms and its next 30 are perfect crystal, which the lower and the upper lead continue.", "cell_A": [[6.5966, 0.0, 0.0], [-3.2983, 9.5214, 0.0], [0.0, 0.0, 40.0]], "atoms_A": [["Si", 2.199, 7.617, 11.164], ["Si", 5.497, 1.904, 11.164], ["Si", -1.099, 5.713, 11.164], ["Si", 2.199, 0.0, 11.164], ["Si", 2.199, 3.809, 11.164], ["Ni", 1.099, 5.713, 10.387], ["Ni", 4.398, 0.0, 10.387], ["Ni", 4.398, 3.809, 10.387], ["Ni", -2.199, 7.617, 10.387], ["Ni", 1.099, 1.904, 10.387], ["Si", 3.298, 5.713, 9.61], ["Si", 0.0, 0.0, 9.61], ["Si", 0.0, 3.809, 9.61], ["Si", 0.0, 7.617, 9.61], ["Si", 3.298, 1.904, 9.61], ["Si", 4.398, 0.0, 8.055], ["Si", 4.398, 3.809, 8.055], ["Si", -2.199, 7.617, 8.055], ["Si", 1.099, 1.904, 8.055], ["Si", 1.099, 5.713, 8.055], ["Ni", 0.0, 7.617, 7.277], ["Ni", 3.298, 1.904, 7.277], ["Ni", 3.298, 5.713, 7.277], ["Ni", 0.0, 0.0, 7.277], ["Ni", 0.0, 3.809, 7.277], ["Si", 2.199, 7.617, 6.5], ["Si", 5.497, 1.904, 6.5], ["Si", -1.099, 5.713, 6.5], ["Si", 2.199, 0.0, 6.5], ["Si", 2.199, 3.809, 6.5], ["Si", -1.167, 5.69, 27.064], ["Si", 5.429, 1.882, 27.064], ["Si", 2.131, 7.594, 27.064], ["Si", 2.131, 3.786, 27.064], ["Si", -1.167, 9.499, 27.064], ["Ni", 1.032, 5.69, 27.841], ["Ni", 1.032, 1.882, 27.841], ["Ni", -2.267, 7.594, 27.841], ["Ni", 4.33, 3.786, 27.841], ["Ni", 1.032, 9.499, 27.841], ["Si", -0.068, 3.786, 28.619], ["Si", 3.23, 9.499, 28.619], ["Si", 3.23, 5.69, 28.619], ["Si", 3.23, 1.882, 28.619], ["Si", -0.068, 7.594, 28.619], ["Si", -2.267, 7.594, 30.174], ["Si", 4.33, 3.786, 30.174], ["Si", 1.032, 9.499, 30.174], ["Si", 1.032, 5.69, 30.174], ["Si", 1.032, 1.882, 30.174], ["Ni", -0.068, 7.594, 30.951], ["Ni", -0.068, 3.786, 30.951], ["Ni", 3.23, 9.499, 30.951], ["Ni", 3.23, 5.69, 30.951], ["Ni", 3.23, 1.882, 30.951], ["Si", -1.167, 5.69, 31.728], ["Si", 5.429, 1.882, 31.728], ["Si", 2.131, 7.594, 31.728], ["Si", 2.131, 3.786, 31.728], ["Si", -1.167, 9.499, 31.728], ["Si", 1.078, 2.014, 20.7], ["Si", -2.158, 7.489, 17.321], ["Si", 1.168, 1.937, 17.468], ["Si", 1.125, 5.792, 17.412], ["Si", 4.399, 0.001, 17.444], ["Ni", 3.296, 1.896, 16.565], ["Ni", 3.278, 5.686, 16.464], ["Ni", 0.101, 0.024, 16.61], ["Ni", -0.026, 3.847, 16.519], ["Ni", 0.021, 7.634, 16.51], ["Si", 5.506, 1.899, 15.936], ["Si", -1.096, 5.721, 15.846], ["Si", 2.244, 0.001, 15.842], ["Si", 2.172, 3.799, 15.872], ["Si", 2.232, 7.655, 15.91], ["Si", 3.299, 5.71, 14.24], ["Si", 0.03, 0.018, 14.318], ["Si", 0.0, 3.811, 14.263], ["Si", 0.006, 7.628, 14.27], ["Si", 3.3, 1.9, 14.305], ["Ni", 2.197, 3.796, 13.461], ["Ni", 2.216, 7.646, 13.489], ["Ni", 5.5, 1.897, 13.501], ["Ni", -1.092, 5.72, 13.453], ["Ni", 2.202, 0.005, 13.45], ["Si", 4.401, 3.803, 12.738], ["Si", -2.193, 7.624, 12.726], ["Si", 1.097, 1.901, 12.727], ["Si", 1.112, 5.723, 12.739], ["Si", 4.404, 0.009, 12.731], ["Si", -0.103, 3.993, 18.805], ["Si", -3.113, 9.281, 18.976], ["Si", 4.348, 3.813, 20.803], ["Si", 4.349, -0.009, 20.671], ["Si", 1.034, 5.721, 20.814], ["Ni", 3.236, 1.884, 21.64], ["Ni", -0.082, 7.623, 21.666], ["Ni", 2.047, -0.006, 20.427], ["Ni", 3.247, 9.499, 21.67], ["Ni", -0.061, 3.808, 21.763], ["Si", -1.169, 9.508, 22.596], ["Si", -1.161, 5.697, 22.317], ["Si", 5.44, 1.881, 22.251], ["Si", 2.133, 7.612, 22.264], ["Si", 2.136, 3.786, 22.309], ["Si", -0.057, 3.784, 23.982], ["Si", 3.235, 9.5, 23.926], ["Si", 3.235, 5.694, 23.94], ["Si", 3.238, 1.878, 23.908], ["Si", -0.061, 7.605, 23.923], ["Ni", 2.149, 3.773, 24.753], ["Ni", -1.17, 9.502, 24.835], ["Ni", -1.154, 5.703, 24.753], ["Ni", 5.425, 1.87, 24.727], ["Ni", 2.132, 7.605, 24.732], ["Si", 1.023, 1.891, 25.501], ["Si", -2.275, 7.587, 25.5], ["Si", 4.343, 3.79, 25.482], ["Si", 1.04, 9.498, 25.506], ["Si", 1.047, 5.688, 25.48], ["N", 4.786, 3.908, 19.109], ["Si", -2.25, 7.418, 20.702], ["N", 0.811, 2.572, 19.077], ["Si", 4.314, 3.816, 17.413], ["N", -2.566, 7.592, 18.992], ["N", 0.772, 5.462, 19.106], ["Ni", 3.226, 5.68, 21.705], ["N", 1.76, 9.508, 19.077]]}, "run_times": ["r²SCAN relaxation of a bulk crystal, in our DFT code (3 atoms): 10 s on 16 vCPUs (AMD EPYC).", "r²SCAN relaxation of the bulk crystals on their common plane lattice, in our DFT code (3 atoms): 13 s on 16 vCPUs (AMD EPYC).", "search for the stack's forms with the learned potentials PET-MAD-XS and PET-MAD, 10 runs (128 to 134 atoms): 1,492 to 3,740 s each on 16 vCPUs (AMD EPYC, Intel Xeon).", "r²SCAN relaxation of the stack, in our DFT code, 14 runs (128 to 134 atoms): 363 to 2,255 s each on 16 vCPUs (AMD EPYC, Intel Xeon).", "r²SCAN single point of a strained bulk crystal, in our DFT code (3 atoms): 24 s on 16 vCPUs (Intel Xeon).", "r²SCAN single point, in our DFT code, 3 runs (128 atoms): 49 to 58 s each on one H100.", "search for the weakest cut with the learned potentials PET-MAD-XS and PET-MAD, 2 runs (128 atoms): 402 to 606 s each on 16 vCPUs (AMD EPYC).", "r²SCAN relaxation of one of the parted halves, in our DFT code, 12 runs (59 to 69 atoms): 44 to 353 s each on 16 vCPUs (AMD EPYC, Intel Xeon).", "r²SCAN single point, in our DFT code, 2 runs (60 to 68 atoms): 612 to 2,462 s each on 16 vCPUs (AMD EPYC).", "PBEsol relaxation of a bulk crystal, in our DFT code (3 atoms): 7 s on 16 vCPUs (AMD EPYC).", "PBEsol single point, in our DFT code, 2 runs (60 to 68 atoms): 1,179 to 2,601 s each on 16 vCPUs (Intel Xeon).", "RPBE relaxation of a bulk crystal, in our DFT code (3 atoms): 9 s on 16 vCPUs (AMD EPYC).", "RPBE single point, in our DFT code, 2 runs (60 to 68 atoms): 245 to 370 s each on 16 vCPUs (AMD EPYC).", "PBEsol single point, in our DFT code (128 atoms): 31 s on one H100.", "RPBE single point, in our DFT code (128 atoms): 27 s on one H100.", "r²SCAN transmission in our DFT code, 4 runs (218 atoms): 69 to 338 s each on one H100.", "PBEsol transmission in our DFT code (218 atoms): 89 s on one H100.", "LAK transmission in our DFT code, 2 runs (218 atoms): 101 to 462 s each on one H100."]}